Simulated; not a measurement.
{"title": "First ligand exchange, on β-Si₃N₄(0001) with 6.0 NH₂ and 6.0 NH per nm²: Si(nPr)(OMe)₃ binds at N–H and loses OMe as MeOH", "sort": "first ligand exchange", "process": "Steps of this sort occur in an inhibitor's adsorption for area-selective deposition. These molecules and this surface are one of many combinations that were calculated for comparison, and need not be a working process.", "equation": "N–H* + Si(nPr)(OMe)₃ → N–Si(nPr)(OMe)₂* + MeOH", "notation": "A star marks what is bound to the surface. nPr is propyl and OMe is methoxo.", "surface": "β-Si₃N₄(0001) with 6.0 NH₂ and 6.0 NH per nm²", "molecules": ["Si(nPr)(OMe)₃, trimethoxy(propyl)silane", "MeOH, methanol"], "series": [{"series": "on several surfaces: Si(nPr)(OMe)₃ binds at X–H and loses OMe as MeOH", "what_changes": "the surface", "here": "β-Si₃N₄(0001) with 6.0 NH₂ and 6.0 NH per nm²"}, {"series": "on β-Si₃N₄(0001) with 6.0 NH₂ and 6.0 NH per nm²: Si(nPr)L₃ binds at N–H and loses L as HL", "what_changes": "the ligand L", "here": "OMe"}, {"series": "on β-Si₃N₄(0001) with 6.0 NH₂ and 6.0 NH per nm²: a precursor of Si binds at N–H and loses OMe as MeOH", "what_changes": "the rest of the precursor", "here": "Si(nPr)(OMe)₃"}], "method": {"slab": "The slab was cut from the bulk crystal, with five atomic planes. Its lowest layers are held at the bulk's places, and their cut bonds are capped with H. Its top was annealed with the learned potential PET-MAD-S 1.6, and r²SCAN+rVV10 then chose among several forms. The cell has r²SCAN+rVV10's own lattice constants. The crystal's own narrow channels run straight through the slab, to its held back. For this record DFT relaxed all but the 60 held atoms of the slab's 159 (Si₄₅N₆₉H₄₅), in a periodic cell of 13.16 by 13.16 Å at 120° (1.50 nm²) that is 27.5 Å high.", "dft": "Plane-wave PAW DFT in our DFT code, with a cutoff of 540 eV (around which the plane waves fade out), the Γ point alone, Gaussian smearing of 0.01 eV and a dipole correction. Each gas is one molecule in a box, at the same cutoff. Structures were converged on r²SCAN+rVV10's own forces, to 0.03 eV/Å unless a doubt says otherwise, by our optimiser, in which a learned potential only chooses the next point. Each energy is then a single point with a search for lower electronic states, magnetic ones included. The values in HSE06-D3(BJ), rev-vdW-DF2, RPBE and ωB97M-V are such single points on r²SCAN+rVV10's structures, and not those methods' own minima or saddles. RPBE has no dispersion term, so can put a state that dispersion binds, as it does a large adsorbed molecule, far too high.", "search": "Paths were searched with the potential PET-MAD (PET-MAD-S 1.6, learned from r²SCAN without spin), with D3(BJ) added. From 8 choices of reacting atoms it relaxed 224 poses with the bonds half made, tried to climb from 32 of them to saddles, and drove the bonds from 20 other starts, and found 32 paths, repeats included. The choices were of these sorts: at an NH₂ bonded to one Si, with that group's own hydrogen; at an NH bonded to two Si, with that group's own hydrogen; at an NH₂ bonded to one Si, whose proton is passed on by an NH bonded to two Si; at an NH bonded to two Si, whose proton is passed on by an NH₂ bonded to one Si. A second learned potential made 192 further searches for saddles and relaxed 200 poses of the adsorbed gas. The path that is given began as the second potential's proposal. 9 of the lowest paths were then tried in DFT. The record gives one that runs downhill from the gas if there is one, and otherwise the lowest, preferring those without side reactions. Each saddle has a negative curvature in DFT, and was followed down on both sides. A lower path, or another reaction altogether, may exist. Any barrier between the gas and the path's start wasn't searched for in DFT.", "clusters": "A value “on a cluster” is the slab's in ωB97M-V, plus the named method's less ωB97M-V's on C6H21NO3Si2, which is cut from each structure around the reacting atoms, with H on its 3 cut bonds. A gas is its own cluster. Those runs are our DFT code's, all-electron and scalar-relativistic, with the functionals in x2c-TZVPPall with added diffuse functions, and with no counterpoise correction. CCSD(T) is on restricted Hartree–Fock orbitals, with a frozen core and frozen natural orbitals, in x2c-TZVPPall, and MP2 adds the step to x2c-QZVPPall with diffuse functions, without extrapolating. Whatever the cluster leaves out, such as most of a molecule's binding by dispersion, stays the hybrid's. As a test of the cut, the change from r²SCAN+rVV10 to ωB97M-V in the barrier differs by 0.04 eV between cluster and slab, or 4% of that value.", "zero_point_terms": "They are harmonic, from the vibrations of 15 atoms at and around the reacting bonds, with all the others held. Each is for r²SCAN+rVV10's own states, and needn't suit a method whose value is between others. None is given for a value whose free molecule isn't wholly among those atoms.", "warnings": "The optimiser's points go through the program's interface for dynamics, which can warn of a trajectory's energy whenever the search jumps to an unrelated structure. A real change of electronic state at a given structure shows against its single point, and is then listed as a doubt."}, "known_errors": ["This sort of step missed our check against measurements. Against 4 measured apparent activation energies, of silanes with silica's OH and of water with Al–CH₃, with zero-point terms added, r²SCAN+rVV10 was off by 0.27 eV on average (31% of their mean size), and too low in 2. On the same structures the error was 0.26 eV (30%) in HSE06-D3(BJ), 0.28 eV (33%) in rev-vdW-DF2, 0.48 eV (56%) in RPBE. Of 5 differences over 0.3 eV between those cases, r²SCAN+rVV10 had the right sign in 3, and was off by 0.45 eV (55%) on average. One reference was measured in supercritical CO₂, and one is our slope through two measured rates. No barrier of a metal precursor, or on a nitride, was checked. As a rough test of energies, one molecule's ligand exchanges in r²SCAN+rVV10 released this share of a whole cycle's measured heat, which includes the film's condensation: 72% for Al₂O₃.", "In 97 random steps of this kind, searched with one potential, a second search with twice the tries found a path more than 0.1 eV lower, or one with no barrier, in 16, where barriers averaged 0.9 eV. Three slower ones hadn't ended, and neither search can find a mechanism that wasn't among its routes.", "On our structures, mostly of non-metals, VASP's single points repeated 133 of r²SCAN+rVV10's barriers to 0.008 eV on average (1% of their mean size), and 159 reaction energies to 0.012 eV (1%). A finer k-mesh moved such values by under 0.01 eV on average (under 1%), and by 0.17 eV at most.", "Energies are electronic ones, extrapolated to no smearing, with no zero-point, thermal or entropy terms and no spin–orbit coupling. They hold for this slab and coverage, and the slab's size wasn't varied for this case."], "doubts": ["Some of these results are doubtful; see the notes after them."], "reacting_bonds": {"site_and_mechanism": "at an NH₂ bonded to one Si, with that group's own hydrogen", "bonds_to_form": ["H137–O172", "Si160–N134"], "bonds_to_break": ["N134–H137", "Si160–O172"]}, "outcome": "One saddle was found on the path.", "values": [{"quantity": "barrier", "definition": "The energy of the saddle less that of the adsorbed complex. The path itself starts 0.58 eV above the latter, and no barrier between those two was calculated.", "eV": {"r²SCAN+rVV10": 1.12, "CCSD(T) on a cluster": 1.26, "HSE06-D3(BJ)": 1.18, "rev-vdW-DF2": 1.12, "RPBE": 1.79, "ωB97M-V": 1.21}, "agreement": "The slab's 4 methods with dispersion span 0.09 eV, or 8% of r²SCAN+rVV10's value.", "zero_point_term_to_add_eV": {"r²SCAN+rVV10": -0.09}}, {"quantity": "saddle's energy from the gas", "definition": "The energy of the saddle less that of the reactants apart. It's negative where the saddle lies below the gas's level.", "eV": {"r²SCAN+rVV10": 0.36, "CCSD(T) on a cluster": 0.45, "HSE06-D3(BJ)": 0.36, "rev-vdW-DF2": 0.43, "RPBE": 2.06, "ωB97M-V": 0.4}, "agreement": "The slab's 4 methods with dispersion agree on the sign, and span 0.07 eV, or 19% of r²SCAN+rVV10's value. RPBE, without dispersion, has the same sign as r²SCAN+rVV10."}, {"quantity": "reverse barrier", "definition": "The energy of the saddle less that of the path's end.", "eV": {"r²SCAN+rVV10": 0.89, "CCSD(T) on a cluster": 1.02, "HSE06-D3(BJ)": 1.03, "rev-vdW-DF2": 0.87, "RPBE": 1.23, "ωB97M-V": 0.97}, "agreement": "The slab's 4 methods with dispersion span 0.16 eV, or 18% of r²SCAN+rVV10's value.", "zero_point_term_to_add_eV": {"r²SCAN+rVV10": -0.08}}, {"quantity": "largest rise", "definition": "Each method's own largest rise from one state to a later one, between the reactants and the products, among the states that it calculated. In r²SCAN+rVV10 it's from the adsorbed complex to the saddle.", "eV": {"r²SCAN+rVV10": 1.12, "CCSD(T) on a cluster": 1.26, "HSE06-D3(BJ)": 1.18, "rev-vdW-DF2": 1.12, "RPBE": 2.06, "ωB97M-V": 1.21}, "agreement": "The slab's 4 methods with dispersion span 0.09 eV, or 8% of r²SCAN+rVV10's value.", "zero_point_term_to_add_eV": {"r²SCAN+rVV10": -0.09}}, {"quantity": "adsorption energy", "definition": "The energy of the adsorbed complex less that of the reactants apart. It's negative where the gas binds, before it reacts. Only places near the reacting sites were searched.", "eV": {"r²SCAN+rVV10": -0.77, "CCSD(T) on a cluster": -0.81, "HSE06-D3(BJ)": -0.82, "rev-vdW-DF2": -0.69, "RPBE": 0.27, "ωB97M-V": -0.81}, "agreement": "The slab's 4 methods with dispersion agree on the sign, and span 0.13 eV, or 17% of r²SCAN+rVV10's value. RPBE, without dispersion, has the opposite sign to r²SCAN+rVV10."}, {"quantity": "reaction energy", "definition": "The energy of the products apart less that of the reactants apart. It's negative where the step releases energy. The surface after was relaxed from this path's end, and may not be in its lowest form.", "eV": {"r²SCAN+rVV10": -0.03, "CCSD(T) on a cluster": -0.11, "HSE06-D3(BJ)": -0.19, "rev-vdW-DF2": 0.01, "RPBE": 0.78, "ωB97M-V": -0.11}, "agreement": "The slab's 4 methods with dispersion lie on both sides of zero, and span 0.20 eV."}, {"quantity": "reaction energy to the lowest product found", "definition": "The same equation's energy, to the lowest product of a separate search over sites and conformers, which a learned potential proposed and DFT relaxed. No path to that product was calculated. This case's series take this value. Its route or site, before it relaxed: at an NH₂ bonded to one Si, with that group's own hydrogen. In it N134 is bonded to H140, Si160 and Si86; Si160 is bonded to O172, O182, N134 and C163.", "eV": {"r²SCAN+rVV10": -0.12, "HSE06-D3(BJ)": -0.3, "rev-vdW-DF2": -0.08, "RPBE": 0.7, "ωB97M-V": -0.19}, "agreement": "The slab's 4 methods with dispersion agree on the sign, and span 0.22 eV, or 183% of r²SCAN+rVV10's value. RPBE, without dispersion, has the opposite sign to r²SCAN+rVV10."}, {"quantity": "reaction energy before anything leaves", "definition": "The energy of the path's end less that of the reactants apart.", "eV": {"r²SCAN+rVV10": -0.53, "CCSD(T) on a cluster": -0.57, "HSE06-D3(BJ)": -0.67, "rev-vdW-DF2": -0.44, "RPBE": 0.83, "ωB97M-V": -0.57}, "agreement": "The slab's 4 methods with dispersion agree on the sign, and span 0.23 eV, or 43% of r²SCAN+rVV10's value. RPBE, without dispersion, has the opposite sign to r²SCAN+rVV10."}, {"quantity": "desorption energy of what leaves", "definition": "The energy of the products apart less that of the path's end. It includes the surface's relaxation afterwards, and no barrier to it was searched for.", "eV": {"r²SCAN+rVV10": 0.5, "CCSD(T) on a cluster": 0.46, "HSE06-D3(BJ)": 0.48, "rev-vdW-DF2": 0.45, "RPBE": -0.05, "ωB97M-V": 0.47}, "agreement": "The slab's 4 methods with dispersion agree on the sign, and span 0.05 eV, or 10% of r²SCAN+rVV10's value. RPBE, without dispersion, has the opposite sign to r²SCAN+rVV10.", "zero_point_term_to_add_eV": {"r²SCAN+rVV10": -0.05}}], "rate_constants": {"about": "log₁₀ of rates in s⁻¹ over one saddle at one site, by harmonic transition-state theory. Each takes its method's energies, and r²SCAN+rVV10's quantum vibrations of the atoms that the zero-point terms cover, with those under 50 cm⁻¹ raised to that. The spread is that of the methods with dispersion. It isn't the whole error, since tunnelling, other paths, anharmonic motion and the other atoms' entropy are left out. None is given where a barrier is too low for the theory, or from a molecule that the method binds by under 3kT. They haven't been checked against measurements, and aren't rates of growth or etching.", "tables": [{"of": "From the adsorbed complex over the saddle. The molecule can desorb instead, so this doesn't rank gases by how readily they react.", "rates": [{"celsius": 100, "log10_per_second": {"r²SCAN+rVV10": -1.9, "CCSD(T) on a cluster": -3.8, "HSE06-D3(BJ)": -2.7, "rev-vdW-DF2": -1.9, "RPBE": null, "ωB97M-V": -3.1}, "spread_in_decades": 1.9}, {"celsius": 200, "log10_per_second": {"r²SCAN+rVV10": 1.0, "CCSD(T) on a cluster": -0.5, "HSE06-D3(BJ)": 0.3, "rev-vdW-DF2": 1.0, "RPBE": null, "ωB97M-V": 0.0}, "spread_in_decades": 1.5}, {"celsius": 300, "log10_per_second": {"r²SCAN+rVV10": 2.8, "CCSD(T) on a cluster": 1.7, "HSE06-D3(BJ)": 2.3, "rev-vdW-DF2": 2.9, "RPBE": null, "ωB97M-V": 2.1}, "spread_in_decades": 1.2}, {"celsius": 400, "log10_per_second": {"r²SCAN+rVV10": 4.2, "CCSD(T) on a cluster": 3.2, "HSE06-D3(BJ)": 3.7, "rev-vdW-DF2": 4.2, "RPBE": null, "ωB97M-V": 3.5}, "spread_in_decades": 1.0}]}, {"of": "Backwards from the path's end over the saddle. The molecule can desorb instead, so this doesn't rank gases by how readily they react.", "rates": [{"celsius": 100, "log10_per_second": {"r²SCAN+rVV10": 0.7, "CCSD(T) on a cluster": -1.0, "HSE06-D3(BJ)": -1.2, "rev-vdW-DF2": 0.9, "RPBE": null, "ωB97M-V": -0.4}, "spread_in_decades": 2.1}, {"celsius": 200, "log10_per_second": {"r²SCAN+rVV10": 3.0, "CCSD(T) on a cluster": 1.6, "HSE06-D3(BJ)": 1.5, "rev-vdW-DF2": 3.2, "RPBE": null, "ωB97M-V": 2.1}, "spread_in_decades": 1.7}, {"celsius": 300, "log10_per_second": {"r²SCAN+rVV10": 4.5, "CCSD(T) on a cluster": 3.4, "HSE06-D3(BJ)": 3.2, "rev-vdW-DF2": 4.6, "RPBE": null, "ωB97M-V": 3.7}, "spread_in_decades": 1.4}, {"celsius": 400, "log10_per_second": {"r²SCAN+rVV10": 5.5, "CCSD(T) on a cluster": 4.6, "HSE06-D3(BJ)": 4.5, "rev-vdW-DF2": 5.6, "RPBE": null, "ωB97M-V": 4.9}, "spread_in_decades": 1.1}]}]}, "states": {"about": "All of these are r²SCAN+rVV10's, unless a key names another method. An atom's number is its place in the cell, and a bonded neighbour is any atom within about 1.3 times the sum of the covalent radii, which at a saddle can be a mere contact. Energies count from the surface before the step, with any arriving gas far away. An imaginary wavenumber is from DFT's curvature along a direction that the optimiser's model gave, so its size is a lower limit. Stiff vibrations are the harmonic ones above 1300 cm⁻¹, of the atoms around the reacting bonds alone. A slab's gap and edges are those of the whole thin slab at its k-points, surface states and underside included, so they aren't the material's own. Where a molecule has no bound empty level, its LUMO is a state of its box. The dipole is the whole cell's, and is positive where its positive end is on top.", "in_order": [{"state": "the surface before the step", "is": "a minimum", "lengths_Å": {"N134–H137": 1.01}, "stiff_vibrations_per_cm": [1534, 3525, 3625], "bonded_neighbours_Å": {"N134": "H140 1.01, H137 1.01, Si86 1.73", "H137": "N134 1.01"}, "bader_charges_e": {"N134": -1.57, "H137": 0.36}, "gap_eV": {"r²SCAN+rVV10": 3.73, "HSE06-D3(BJ)": 4.21}, "band_edges_from_the_vacuum_eV": {"r²SCAN+rVV10": {"highest_filled": -4.25, "lowest_empty": -0.52}, "HSE06-D3(BJ)": {"highest_filled": -4.84, "lowest_empty": -0.63}}, "dipole_e_Å": 0.76}, {"state": "the arriving gas", "is": "a molecule of SiC₆H₁₆O₃", "lengths_Å": {"Si160–O172": 1.64}, "bonded_neighbours_Å": {"Si160": "O182 1.63, O177 1.63, O172 1.64, C163 1.85", "O172": "C171 1.42, Si160 1.64"}, "bader_charges_e": {"Si160": 3.23, "O172": -1.42}, "homo_lumo_gap_eV": {"r²SCAN+rVV10": 6.5, "HSE06-D3(BJ)": 6.95}}, {"state": "the adsorbed complex", "is": "a minimum off the path, the lowest that was found with the gas whole, which may lie at another site", "energy_eV": -0.77, "lengths_Å": {"Si160–O172": 1.63, "O177–H137": 2.13, "O172–H155": 2.13}, "bonded_neighbours_Å": {"H137": "N134 1.01", "H155": "N152 1.01", "Si160": "O172 1.63, O177 1.64, O182 1.64, C163 1.85", "O172": "C171 1.42, Si160 1.63", "O177": "C176 1.42, Si160 1.64"}, "bader_charges_e": {"H137": 0.41, "H155": 0.4, "Si160": 3.22, "O172": -1.42, "O177": -1.43, "sum over the atoms from the gas": 0.0}, "gap_eV": {"r²SCAN+rVV10": 3.55, "HSE06-D3(BJ)": 3.96}, "dipole_e_Å": 1.01}, {"state": "the path's start", "is": "a minimum", "energy_eV": -0.19, "lengths_Å": {"H137–O172": 2.14, "Si160–N134": 1.93, "N134–H137": 1.02, "Si160–O172": 1.77}}, {"state": "the saddle", "is": "a saddle", "energy_eV": 0.36, "lengths_Å": {"H137–O172": 1.37, "Si160–N134": 1.82, "N134–H137": 1.15, "Si160–O172": 2.33}, "angles_deg": {"N134–H137–O172": 140, "Si160–O172–H137": 63, "H137–N134–Si160": 88, "O172–Si160–N134": 68}, "imaginary_wavenumber_per_cm": 379, "bonded_neighbours_Å": {"N134": "H140 1.03, H137 1.15, Si86 1.80, Si160 1.82", "H137": "N134 1.15", "Si160": "O182 1.65, O177 1.67, N134 1.82, C163 1.86", "O172": "C171 1.40"}, "bader_charges_e": {"N134": -1.86, "H137": 0.54, "Si160": 3.16, "O172": -1.24}, "gap_eV": {"r²SCAN+rVV10": 3.77, "HSE06-D3(BJ)": 4.24}, "dipole_e_Å": 0.65}, {"state": "the path's end", "is": "a minimum", "energy_eV": -0.53, "lengths_Å": {"H137–O172": 0.99, "Si160–N134": 1.7, "N134–H137": 4.06, "Si160–O172": 4.12}, "bonded_neighbours_Å": {"N134": "H140 1.02, Si160 1.70, Si86 1.74", "H137": "O172 0.99", "Si160": "O177 1.65, O182 1.66, N134 1.70, C163 1.86", "O172": "H137 0.99, C171 1.41"}, "bader_charges_e": {"N134": -2.04, "H137": 0.6, "Si160": 3.2, "O172": -1.18}, "gap_eV": {"r²SCAN+rVV10": 3.76, "HSE06-D3(BJ)": 4.21}, "dipole_e_Å": 0.69}, {"state": "the surface after the step", "is": "a minimum", "lengths_Å": {"Si160–N134": 1.7}, "stiff_vibrations_per_cm": [1439, 2986, 3024, 3333], "bonded_neighbours_Å": {"N134": "H140 1.02, Si160 1.70, Si86 1.74", "Si160": "O177 1.64, O182 1.66, N134 1.70, C163 1.87"}, "bader_charges_e": {"N134": -2.04, "Si160": 3.2}, "gap_eV": {"r²SCAN+rVV10": 3.64, "HSE06-D3(BJ)": 4.06}, "band_edges_from_the_vacuum_eV": {"r²SCAN+rVV10": {"highest_filled": -4.14, "lowest_empty": -0.5}, "HSE06-D3(BJ)": {"highest_filled": -4.72, "lowest_empty": -0.65}}, "dipole_e_Å": 0.85}, {"state": "the leaving gas", "is": "a molecule of CH₄O", "lengths_Å": {"H137–O172": 0.96}, "stiff_vibrations_per_cm": [1376, 1475, 1495, 1508, 2989, 3037, 3113, 3832], "bonded_neighbours_Å": {"H137": "O172 0.96", "O172": "H137 0.96, C171 1.42"}, "bader_charges_e": {"H137": 0.56, "O172": -1.11}, "homo_lumo_gap_eV": {"r²SCAN+rVV10": 6.43, "HSE06-D3(BJ)": 7.07}}]}, "structures": {"about": "Positions in Å of the reacting groups and the atoms that hold them, with the vacuum along +z. The slab is periodic in its plane, so two bonded atoms may be printed a cell apart. The minima and saddles are r²SCAN+rVV10's.", "the path's start": "Si86 1.53 9.85 12.97; N134 1.97 8.92 14.47; H137 2.91 8.56 14.38; H140 1.36 8.10 14.46; Si160 1.91 9.71 16.23; C161 1.57 5.90 18.07; C162 1.61 6.99 17.01; C163 1.90 8.38 17.58; H164 1.35 4.91 17.64; H165 2.53 5.82 18.59; H166 0.80 6.11 18.81; H167 2.37 6.73 16.26; H168 0.66 7.02 16.47; H169 1.12 8.63 18.31; H170 2.84 8.34 18.15; C171 4.62 9.76 16.97; O172 3.65 9.80 15.96; H173 4.23 10.01 17.97; H174 5.42 10.49 16.75; H175 5.08 8.77 17.03; C176 -0.75 10.08 16.87; O177 0.20 9.66 15.92; H178 -1.27 9.21 17.30; H179 -0.30 10.64 17.69; H180 -1.50 10.72 16.39; C181 2.61 12.19 17.39; O182 1.74 11.31 16.72; H183 2.50 12.08 18.48; H184 3.66 12.03 17.14; H185 2.35 13.21 17.12", "the saddle": "Si86 1.52 9.84 12.99; N134 1.92 8.91 14.47; H137 3.01 8.70 14.76; H140 1.50 7.98 14.34; Si160 1.67 9.55 16.15; C161 0.93 5.93 18.20; C162 1.06 6.95 17.07; C163 1.58 8.31 17.54; H164 0.55 4.97 17.85; H165 1.89 5.76 18.68; H166 0.24 6.30 18.97; H167 1.73 6.55 16.30; H168 0.09 7.08 16.58; H169 0.88 8.72 18.28; H170 2.53 8.19 18.05; C171 4.52 7.88 16.50; O172 3.88 8.90 15.80; H173 4.90 8.24 17.47; H174 5.38 7.48 15.94; H175 3.86 7.02 16.71; C176 -0.75 10.60 16.86; O177 0.07 9.96 15.90; H178 -1.17 9.88 17.57; H179 -0.19 11.36 17.42; H180 -1.57 11.10 16.33; C181 3.35 11.20 17.49; O182 2.29 11.02 16.56; H183 3.12 10.73 18.45; H184 4.27 10.77 17.09; H185 3.47 12.27 17.65", "the path's end": "Si86 1.53 9.82 13.02; N134 2.06 8.96 14.44; H137 5.82 7.87 15.51; H140 1.97 7.95 14.28; Si160 1.82 9.43 16.06; C161 2.31 5.59 17.79; C162 1.76 6.68 16.88; C163 2.28 8.07 17.24; H164 1.93 4.60 17.52; H165 3.40 5.57 17.74; H166 2.03 5.78 18.83; H167 2.06 6.45 15.85; H168 0.67 6.67 16.89; H169 1.95 8.35 18.25; H170 3.38 8.03 17.27; C171 6.38 6.66 16.95; O172 5.38 7.36 16.24; H173 6.02 6.49 17.97; H174 7.32 7.23 17.02; H175 6.60 5.69 16.50; C176 -0.32 10.58 17.28; O177 0.25 9.90 16.17; H178 -0.56 9.87 18.08; H179 0.36 11.34 17.67; H180 -1.24 11.06 16.95; C181 3.91 10.72 17.19; O182 2.67 10.79 16.50; H183 3.79 10.28 18.18; H184 4.65 10.14 16.64; H185 4.28 11.74 17.32"}, "notes_on_the_results": {"doubts": ["The path's start lies 0.58 eV above the adsorbed complex. No path up to it was converged, so a higher saddle may lie there. Or a much easier way may start from that complex."]}, "run_times": ["search for the step's paths with the learned potential PET-MAD and D3(BJ) (185 atoms): 10,469 s on 16 vCPUs (AMD EPYC).", "first guesses at the step's saddles with the learned potential PET-MAD and D3(BJ) (185 atoms): 906 s on 16 vCPUs (AMD EPYC).", "searches for saddles and their ends with a learned potential, and not DFT, 3 runs (185 atoms): 34 to 766 s each on one shared H100.", "turning groups about their bonds, with no energies: 5 s on 4 vCPUs (AMD EPYC).", "relaxations with a learned potential, and not DFT, 2 runs (179 to 185 atoms): 43 to 70 s each on one shared H100.", "checks of the proposed structures with the learned potential PET-MAD and D3(BJ), 2 runs (185 atoms): 78 to 2,952 s each on 8 vCPUs (AMD EPYC).", "r²SCAN+rVV10 relaxation in our DFT code, with the learned potential PET-MAD choosing the steps, 11 runs (159 to 185 atoms): 39 to 125 s each on 16 vCPUs (AMD EPYC).", "r²SCAN+rVV10 single point in our DFT code, with a search for lower electronic states, 14 runs (159 to 185 atoms): 52 to 173 s each on 16 vCPUs (AMD EPYC, Intel Xeon).", "r²SCAN+rVV10 relaxation of a molecule in our DFT code, with the learned potential PET-MAD choosing the steps, 3 runs (6 to 26 atoms): 21 to 72 s each on 8 vCPUs (AMD EPYC).", "r²SCAN+rVV10 single point of a molecule in our DFT code, with a search for lower electronic states, 3 runs (6 to 26 atoms): 22 to 53 s each on 8 vCPUs (AMD EPYC).", "r²SCAN+rVV10 search for saddles and their ends in our DFT code, with the learned potential PET-MAD choosing the steps (185 atoms): 1,953 s on 16 vCPUs (AMD EPYC).", "search for the lowest product with the learned potential PET-MAD and D3(BJ) (185 atoms): 1,243 s on 16 vCPUs (AMD EPYC).", "rev-vdW-DF2 single point in our DFT code, with a search for lower electronic states, 2 runs (159 to 179 atoms): 59 to 61 s each on 16 vCPUs (AMD EPYC).", "RPBE single point in our DFT code, with a search for lower electronic states, 2 runs (159 to 179 atoms): 32 to 143 s each on 16 vCPUs (AMD EPYC, Intel Xeon).", "HSE06-D3(BJ) single point in our DFT code, with a search for lower electronic states, 2 runs (159 to 179 atoms): 16 to 22 s each on one H200.", "ωB97M-V single point in our DFT code, with a search for lower electronic states, 2 runs (159 to 179 atoms): 24 to 31 s each on one H200.", "rev-vdW-DF2 single point of a molecule in our DFT code, with a search for lower electronic states, 2 runs (6 to 26 atoms): 23 to 43 s each on 8 vCPUs (AMD EPYC, Intel Xeon).", "RPBE single point of a molecule in our DFT code, with a search for lower electronic states, 2 runs (6 to 26 atoms): 14 to 32 s each on 8 vCPUs (AMD EPYC, Intel Xeon).", "HSE06-D3(BJ) single point of a molecule in our DFT code, with a search for lower electronic states (26 atoms): 15 s on one H200.", "ωB97M-V single point of a molecule in our DFT code, with a search for lower electronic states (26 atoms): 16 s on one H200.", "HSE06-D3(BJ) single point of a molecule in our DFT code, with a search for lower electronic states (6 atoms): 24 s on 8 vCPUs (Intel Xeon).", "ωB97M-V single point of a molecule in our DFT code, with a search for lower electronic states (6 atoms): 50 s on 8 vCPUs (AMD EPYC).", "rev-vdW-DF2 single points on 4 structures in our DFT code, with a search for lower electronic states (185 atoms): 330 s on 16 vCPUs (Intel Xeon).", "RPBE single points on 4 structures in our DFT code, with a search for lower electronic states (185 atoms): 190 s on 16 vCPUs (AMD EPYC).", "HSE06-D3(BJ) single points on 4 structures in our DFT code, with a search for lower electronic states (185 atoms): 60 s on one H200.", "ωB97M-V single points on 4 structures in our DFT code, with a search for lower electronic states (185 atoms): 127 s on one H200.", "r²SCAN+rVV10 force constants by finite differences in our DFT code, 5 runs (159 to 185 atoms): 377 to 1,243 s each on 16 vCPUs (AMD EPYC, Intel Xeon).", "r²SCAN+rVV10 force constants by finite differences in our DFT code, 2 runs (6 to 26 atoms): 142 to 977 s each on 8 vCPUs (AMD EPYC, Intel Xeon).", "single points of a molecule or a capped cluster in HSE06-D3(BJ), ωB97M-V, r²SCAN+rVV10, in a triple-zeta basis, in our DFT code, 7 runs (6 to 33 atoms): 6 to 80 s each on 8 vCPUs (AMD EPYC, Intel Xeon).", "CCSD(T) of a molecule or a capped cluster in a triple-zeta basis, with MP2 in a quadruple-zeta one, in our DFT code, 2 runs (6 to 7 atoms): 9 to 11 s each on 8 vCPUs (AMD EPYC, Intel Xeon).", "CCSD(T) of a molecule or a capped cluster in a triple-zeta basis, with MP2 in a quadruple-zeta one, in our DFT code, 5 runs (26 to 33 atoms): 92 to 369 s each on 32 vCPUs (AMD EPYC, Intel Xeon)."]}